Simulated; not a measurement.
{"formula": "Bi2Te3", "space_group": "R-3m", "property": "relaxed structure and ground state", "method": {"name": "B3LYP", "program": "dft", "in_general": "The crystal is relaxed with density functional theory in a plane-wave PAW code, using B3LYP, a hybrid functional that was fitted to molecules, with a fifth of exact exchange, with spin. DFT starts from a learned potential's guess (PET-MAD or PET-OMat) where that lies near the starting structure, and from the starting structure too where the guess goes far. A few collinear magnetic orders are tried wherever a moment survives, and the relaxation keeps the starting symmetry unless such an order lowers it. All this is at 0 K, for perfectly ordered crystals, without zero-point energy, spin–orbit coupling, a Hubbard U or long-range dispersion forces. Here r²SCAN relaxes each crystal first and searches its magnetic orders. B3LYP then relaxes it again on a coarser k-mesh, and its energy is corrected to the usual mesh by the change that r²SCAN shows between the two. In HSE06, where we tested it, that leaves an error of about 2 meV per atom in an insulator, and up to 20 in a metal. Where both functionals give a crystal no moments and a gap of over 0.15 eV, and r²SCAN shows that the coarser mesh displaces its structure, that is corrected in the same way.", "caveats": ["Spin–orbit coupling, which is left out, may narrow or close this gap. In our tests on 266 insulators with bismuth, pooled over methods from PBE and r²SCAN to hybrids and G₀W₀, it took 0.45 eV off the gap in the median, and up to 1.7."]}, "caution": "Some of these results are doubtful; see the notes after them.", "values": {"volume_Å3_per_atom": 51.38, "density_g_per_cm3": 5.18, "formation_energy_eV_per_atom": -0.222, "band_gap_eV": 1.66, "least_direct_gap_eV": 1.95, "magnetic_order": "none"}, "structure": {"cell": {"a": 4.496, "c": 44.02}, "sites": [["Bi", "6c", 0, 0, 0.3809], ["Te", "3a", 0, 0, 0], ["Te", "6c", 0, 0, 0.2475]], "relaxed_in": "B3LYP", "starting_structure": "a measured one from the Crystallography Open Database", "before_relaxation": {"space_group": "R-3m", "cell": {"a": 4.395, "c": 30.44}, "sites": [["Bi", "6c", 0, 0, 0.4005], ["Te", "3a", 0, 0, 0], ["Te", "6c", 0, 0, 0.2097]]}}, "measured": ["The calculation began from the structure of COD 9012064 (Feutelais et al., Materials Research Bulletin, 1993, doi:10.1016/0025-5408(93)90055-I)."], "notes_on_the_results": {"notes": ["Relaxed Bi₂Te₃: space group R-3m, 5 atoms in the primitive cell, 51.38 Å³ per atom, 5.18 g/cm³", "Neighbours: Bi has 6 Te (3 at 3.10 and 3 at 3.33 Å) [BiTe₆ octahedron, angles 85 to 93°]. Te1 has 6 Bi at 3.33 Å. Te2 has 3 Bi at 3.10 Å.", "The strongest bonds, judged by their lengths, form layers, and the shortest contact between those is Te–Te at 7.57 Å.", "DFT ends in this structure both from the starting structure and from a learned potential's guess.", "Formation energy: −0.222 eV per atom, from rhombohedral Bi (space group R-3m) and trigonal Te (space group P3_121).", "Magnetism: no moments.", "r²SCAN had relaxed the crystal to 36.55 Å³ per atom.", "Band gap (B3LYP): 1.66 eV, indirect, from a point near k = (0.12, 0.1, 1.38) to Γ. The least direct gap is 1.95 eV, at Γ. Spin–orbit coupling, which is left out, may narrow or close this gap. In our tests on 266 insulators with bismuth, pooled over methods from PBE and r²SCAN to hybrids and G₀W₀, it took 0.45 eV off the gap in the median, and up to 1.7. On this structure r²SCAN's gap is 1.11 eV, and its least direct gap is 1.44 eV. Here k is in the reciprocal axes of the conventional cell."], "on_the_method": {"caveats": ["Its layers, chains or molecules are all but unbound in this functional, so its volume probably depends on where the relaxation stopped."]}}, "run_times": {"this_calculation": ["r²SCAN single point, 4 runs (5 atoms): from 4 s (49 k-points) to 12 s (50 k-points, spin-polarised) on 4 vCPUs (Intel Xeon), summing to 33 s.", "r²SCAN relaxation, 4 runs (5 atoms): from 12 s (50 k-points, 6 steps) to 49 s (121 k-points, 11 steps) on 4 vCPUs (Intel Xeon), summing to 2.6 min.", "B3LYP relaxation, 2 runs (5 atoms): 87 s (49 k-points, 4 steps) and 6.9 min (50 k-points, 22 steps) on 16 vCPUs (Intel Xeon).", "r²SCAN single point with band energies, 4 runs (5 atoms, 49 k-points): from 7 s (bands at 45 k-points) to 16 s (bands at 38 k-points) on 4 vCPUs (Intel Xeon), summing to 46 s.", "B3LYP single point with band energies (5 atoms, 100 k-points, bands at 2 k-points): 51 s on 16 vCPUs (Intel Xeon).", "Together these used 2.7 vCPU-hours."]}}